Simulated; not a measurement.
{"formula": "CsBiCo2Br8", "space_group": "R-3", "property": "relaxed structure and formation energy", "method": {"name": "r²SCAN+U+rVV10 (U = 2.3 eV on Co)", "program": "dft", "known_error": "On oxides and halides with a U in our tests, it missed measured formation enthalpies by 0.03 eV per atom and volumes by 2% on average. Its competing phases and elements may have used any of our builds. Put on one zero, their energies agreed within 0.13 meV per atom in nine of ten, but about one magnetic run in fifty ended in another state."}, "notes": ["A learned potential took the relaxation's first steps, and DFT finished it. No distortion of lower symmetry was looked for, except any that an order of spins or orbitals brings, so the crystal may be unstable against one.", "The values with spin–orbit coupling rest on a further run, with no atom moved and the spins started along c. All the others leave it out. In our tests on four compounds of Pb, formation energies lay 0.12 eV per atom below measured enthalpies on average without the coupling, and 0.03 below with it.", "The hull is built from a list of measured and predicted phases of these elements, in the same method. Most of those were relaxed by a learned potential and then loosely by DFT, which in a few left the potential's cell as it was.", "The energies of the metals with a U, and of O₂, F₂ and Cl₂, each have a shift that is fitted to measured formation enthalpies.", "A label such as Br1 counts that element's sites, in the structure's order.", "Our list of phases has no other structure of this formula, so none was compared.", "In our tests on five chlorides and bromides, the gap in r²SCAN with a U was up to 1.5 eV too narrow.", "With spin–orbit coupling a gap in r²SCAN+U+rVV10 is usually too narrow, so it needn't be nearer the real one than the gap without.", "r²SCAN+U+rVV10 can choose the wrong magnetic order, or give one to a crystal that really has none."], "caution": "Some of these results are doubtful; see the notes after them.", "values": {"formation_energy_eV_per_atom": -0.933, "energy_above_hull_meV_per_atom": 52, "band_gap_eV": 2.55, "gap_is_direct": true, "least_direct_gap_eV": 2.55, "density_g_per_cm3": 4.71, "volume_Å3_per_atom": 32.28, "magnetic_order": "antiferromagnetic", "kind_of_order_is_decided_in_this_method": true, "net_moment_μB_per_formula_unit": 0.0, "formation_energy_with_spin_orbit_eV_per_atom": -0.9, "band_gap_with_spin_orbit_eV": 1.98, "dimensions_of_bonding": 3, "is_polar": false, "nearest_neighbours_Å": {"Co–Br": 2.34, "Bi–Br": 2.87, "Cs–Br": 3.85}, "neighbours": {"Cs": "12 Br (6 at 3.85 and 6 at 3.92 Å) [CsBr₁₂ cuboctahedron]", "Bi": "6 Br at 2.87 Å [BiBr₆ octahedron]", "Co": "4 Br (1 at 2.34 and 3 at 2.44 Å) [CoBr₄ tetrahedron]", "Br1": "1 Co at 2.34 Å and 3 Cs at 3.92 Å", "Br2": "1 Co at 2.44 Å, 1 Bi at 2.87 Å (Co–Br–Bi 121°) and 1 Cs at 3.85 Å"}, "lowest_mixture_of_other_formulas": [{"formula": "CoBr2", "space_group": "P-3m1", "share_of_atoms": 0.5, "formation_energy_eV_per_atom": -0.68}, {"formula": "Cs3Bi2Br9", "space_group": "P6_3/mmc", "share_of_atoms": 0.389, "formation_energy_eV_per_atom": -1.427, "structure_is_by_analogy": true}, {"formula": "BiBr3", "space_group": "R-3", "share_of_atoms": 0.111, "formation_energy_eV_per_atom": -0.814, "structure_is_by_analogy": true}], "energy_above_that_mixture_meV_per_atom": 52}, "structure": {"cell": {"a": 6.786, "c": 29.138}, "sites": [["Cs", "3a", 0, 0, 0], ["Bi", "3b", 0, 0, 0.5], ["Co", "6c", 0, 0, 0.2504], ["Br", "6c", 0, 0, 0.3307], ["Br", "18f", 0.0167, 0.3539, 0.5567]], "relaxed_in": "r²SCAN+U+rVV10 (U = 2.3 eV on Co)", "before_relaxation": {"source": "a calculated one from the Alexandria database", "space_group": "R-3", "cell": {"a": 6.911, "c": 31.622}, "sites": [["Cs", "3a", 0, 0, 0], ["Bi", "3b", 0, 0, 0.5], ["Co", "6c", 0, 0, 0.2445], ["Br", "6c", 0, 0, 0.3182], ["Br", "18f", 0.0033, 0.3428, 0.5542]]}}, "notes_on_the_results": {"notes": ["Through its 6 Br, Bi shares corners with 6 Co. Through its 4 Br, Co shares corners with 3 Bi. That count leaves out Cs.", "The formation energy is relative to bcc Cs, rhombohedral Bi, Co's fitted energy and solid Br₂.", "The Cs₃Bi₂Br₉ in the mixture lies 4 meV per atom below a measured form, which is in space group P-3m1 (COD 2106376).", "Occupations of the d shells' natural orbitals, out of 1 for each spin, with U = 2.3 eV on Co: Co, majority 1.00 × 5 and minority 0.99 × 2, 0.15, 0.11 × 2.", "The electrons with a U may settle in several states, and this is the lowest that a search found in this cell.", "The band gap is direct, at a point near k = (0.66, −0.33, 0.46). Here k is in the reciprocal axes of the conventional cell."]}, "run_times": {"relaxation_and_ground_state": ["The learned potential PET-OMat, first guess at the structure, which DFT may not use (12 atoms): 9 s on 4 vCPUs (AMD EPYC).", "r²SCAN+U+rVV10 single point, 7 runs (12 atoms, spin-polarised): from 17 s (25 k-points) to 28 s (32 k-points) on 4 vCPUs (Intel Xeon), summing to 2.6 min.", "r²SCAN+U+rVV10 single point, 15 runs (spin-polarised): from 8 s (12 atoms, 98 k-points, light settings) to 42 s (24 atoms, 54 k-points, light settings) on 16 vCPUs, summing to 4.9 min.", "r²SCAN+U+rVV10 search for the lowest filling of the orbitals, 2 runs (12 atoms, 16 k-points, spin-polarised, light settings): 70 s to 3.4 min each on 4 vCPUs (Intel Xeon).", "r²SCAN+U+rVV10 relaxation, 2 runs (12 atoms, spin-polarised): 11 s (32 k-points, 2 steps) and 18 s (25 k-points, 8 steps) on 16 vCPUs (Intel Xeon).", "r²SCAN+U+rVV10 single point (12 atoms, 32 k-points, light settings): 43 s on 4 vCPUs (Intel Xeon).", "r²SCAN+U+rVV10 single point with band energies, 4 runs (12 atoms, spin-polarised): from 10 s (25 k-points, bands at 12 k-points) to 59 s (108 k-points, bands at 51 k-points) on 16 vCPUs (Intel Xeon), summing to 2.5 min.", "r²SCAN+U+rVV10+SOC single point with band energies, 2 runs (12 atoms, 25 k-points): 27 s (bands at 12 k-points) and 50 s (with a search for the band edges over many further k-points) on 16 vCPUs (Intel Xeon).", "Together these used 3.0 vCPU-hours."]}}